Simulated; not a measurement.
{"formula": "Ti3Pd7", "space_group": "C2/m", "property": "plasma frequency and Fermi velocity", "method": {"name": "r²SCAN", "program": "The DFT code and BoltzTraP2 26.3.1", "known_error": "In our tests on 28 metals, its plasma frequencies missed the measured ones by 13% in the median and were mostly too high, most of all in the magnets Fe and FeSn, at 1.7 and 2.6 times the measured."}, "notes": ["BoltzTraP2 interpolated the bands from 4129 irreducible k-points. The sums over the Fermi surface are at 300 K, without spin–orbit coupling. The plasma frequency is Drude's, unscreened. All electrons are taken to have one mean free path λ, which isn't calculated. Correlations that make electrons heavier are left out.", "These are the figures of the magnetic order that is given, and can change much with that order."], "caution": "The crystal's structure or ground state is in some doubt; see the notes after the results.", "values": {"plasma_frequency_eV": 2.07, "rms_fermi_velocity_1e5_m_per_s": 2.0, "resistivity_times_mean_free_path_1e-16_ohm_m2": 29.5, "lowest_plasma_frequency_eV": 1.72, "highest_plasma_frequency_eV": 2.43, "resistivity_times_mean_free_path_along_best_axis_1e-16_ohm_m2": 23.5, "resistivity_times_mean_free_path_along_worst_axis_1e-16_ohm_m2": 43.1}, "structure": {"cell": {"a": 14.153, "b": 3.911, "c": 5.516, "beta": 102.21}, "sites": [["Ti", "2a", 0, 0, 0], ["Ti", "4i", 0.1942, 0, 0.6209], ["Pd", "2c", 0, 0, 0.5], ["Pd", "4i", 0.201, 0, 0.1176], ["Pd", "4i", 0.3958, 0, 0.6875], ["Pd", "4i", 0.4038, 0, 0.1924]], "relaxed_in": "r²SCAN", "starting_structure": "a calculated one from the Alexandria database"}, "ground_state": {"method": "r²SCAN", "program": "dft", "energy_above_hull_meV_per_atom": 27, "magnetic_order": "antiferromagnetic", "kind_of_order_is_decided_in_this_method": false}, "notes_on_the_results": {"notes": ["The plasma frequency is 2.43 eV along c, 1.99 along b and 1.72 normal to the bc plane, with a root mean square of 2.07. On their own k-mesh, these sums have 0.61 states per eV and atom at the Fermi level.", "The resistivity times λ is 23.5 × 10⁻¹⁶ Ω m² along c, 27.9 along b and 43.1 normal to the bc plane, with a harmonic mean of 29.5.", "The remaining notes are on the crystal's structure and ground state.", "The magnetic order is undecided, since the lowest states are too close to rank with confidence. DFT often gives a metal weak moments that the real one lacks, so this one's may not be real."]}, "run_times": {"this_property": ["r²SCAN single point with band energies, 32 runs (20 atoms, 375 k-points, spin-polarised): from 64 s (bands at 160 k-points) to 2.5 min (bands at 275 k-points) on 16 vCPUs (AMD EPYC), summing to 58 min.", "BoltzTraP2, band interpolation and Boltzmann transport, 4 runs (20 atoms): from 3 s (18 bands, 69 irreducible k-points) to 12 s (20 bands, 1,440 irreducible k-points) on 4 vCPUs (AMD EPYC), summing to 25 s.", "BoltzTraP2, band interpolation and Boltzmann transport (20 atoms, 20 bands, 4,129 irreducible k-points): 47 s on 32 vCPUs (AMD EPYC).", "Together these used 16 vCPU-hours."]}}